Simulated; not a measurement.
{"formula": "Sr3Ca4Sn3N2", "space_group": "Cmmm", "property": "electric field gradients and quadrupole couplings", "method": {"name": "r²SCAN", "program": "dft", "known_error": "In our tests on 74 crystals, 83 quadrupole couplings of various elements lay typically 10% from the measured ones, and within 25% four times in five, though small ones can be far off."}, "notes": ["The gradients are for atoms at rest. Vzz is the tensor's principal value of largest size. A coupling is the size of eQVzz/h, for the isotope's tabulated quadrupole moment Q (Stone, IAEA, INDC(NDS)-0833, 2021). A site's number counts its element's sites in the structure's order.", "Spin–orbit coupling is left out, which can move the gradients at and beside Sn. In our tests it moved some heavy elements' by next to nothing, and Bi's in Bi₂Se₃ by over half."], "caution": "Some of these results are doubtful; see the notes after them.", "values": {"sites": {"Sr1": {"Vzz_1e21_V_per_m2": -10.1, "asymmetry": 0.12, "isotope": "87Sr", "quadrupole_coupling_size_MHz": 74.6, "highest_NQR_line_MHz": 12.4}, "Sr2": {"Vzz_1e21_V_per_m2": -16.6, "asymmetry": 0.06, "isotope": "87Sr", "quadrupole_coupling_size_MHz": 123, "highest_NQR_line_MHz": 20.4}, "Ca1": {"Vzz_1e21_V_per_m2": -6.11, "asymmetry": 0.3, "isotope": "43Ca", "quadrupole_coupling_size_MHz": 6.02, "highest_NQR_line_MHz": 1.28}, "Ca2": {"Vzz_1e21_V_per_m2": -8.35, "asymmetry": 0.05, "isotope": "43Ca", "quadrupole_coupling_size_MHz": 8.23, "highest_NQR_line_MHz": 1.76}, "Sn1": {"Vzz_1e21_V_per_m2": 3.88, "asymmetry": 0.92}, "Sn2": {"Vzz_1e21_V_per_m2": -24.2, "asymmetry": 0.78}, "N": {"Vzz_1e21_V_per_m2": 1.48, "asymmetry": 0.12, "Vzz_axis": "along c (towards a neighbouring Ca)", "isotope": "14N", "quadrupole_coupling_size_MHz": 0.73, "highest_NQR_line_MHz": 0.57}}}, "structure": {"cell": {"a": 5.15, "b": 24.803, "c": 4.95}, "sites": [["Sr", "2a", 0, 0, 0], ["Sr", "4i", 0, 0.3984, 0], ["Ca", "4i", 0, 0.2, 0], ["Ca", "4j", 0, 0.0989, 0.5], ["Sn", "2c", 0.5, 0, 0.5], ["Sn", "4j", 0, 0.2882, 0.5], ["N", "4i", 0, 0.1087, 0]], "relaxed_in": "r²SCAN", "starting_structure": "a calculated one from the Open Quantum Materials Database"}, "ground_state": {"method": "r²SCAN", "program": "dft", "energy_above_hull_meV_per_atom": 27, "magnetic_order": "none"}, "notes_on_the_results": {"notes": ["By Löwdin's projections, N's p orbital along the axis of Vzz holds 1.40 electrons, and the two across it 1.45 each on average. These counts move charge from anions to cations, so they compare only between sites with like neighbours, and to about 0.03 electron. In our tests an imbalance of under 0.2 electron followed the gradient poorly.", "At Sr1, Sr2, Ca1, Ca2, Sn1 and Sn2, a coarser mesh of k-points may change the gradient by up to a quarter, or by 0.04 × 10²¹ V/m² where it is small.", "Where the asymmetry is near 1, Vzz's sign and axis say little."]}, "run_times": {"this_property": ["r²SCAN single point with electric field gradients, 2 runs (12 atoms): 14 s (288 k-points) and 17 s (640 k-points) on 16 vCPUs (Intel Xeon).", "r²SCAN single point (12 atoms, 288 k-points): 17 s on 16 vCPUs (Intel Xeon).", "Together these used 13 vCPU-minutes."]}}